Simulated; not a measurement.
{"formula": "BiTaO4", "space_group": "P-1", "property": "large polarons", "method": {"name": "r²SCAN, by Fröhlich's model and Feynman's solution of it, from the band masses, the Born charges and the vibrations at Γ", "program": "dft", "known_error": "In our tests on six simple semiconductors and halides, the electrons' coupling lay within 20% of the value that follows from measurements in five (listed by Devreese, arXiv:cond-mat/0004497) and was half of it in CuCl (whose measured phonon we took from memory), and holes, edges of d or f bands and compounds of Pb, Bi or Po weren't tested."}, "notes": ["Spin–orbit coupling is left out. Where an edge is made of the levels of Bi or Ta, other than s levels, it can change that carrier's mass severalfold, and the other values change with the mass.", "Masses are in electron masses, at the polar phonons' energy from each band edge, and α is the Fröhlich coupling. The model leaves out short-range forces, which can trap a carrier whatever its α.", "Here k is in the reciprocal vectors of the cell that is given.", "The remaining notes are on the crystal's structure and ground state.", "A real form can lie above another if it is made at high pressure or temperature. DFT can also misrank two forms, as r²SCAN puts rutile above anatase, and hcp Co above bcc.", "With spin–orbit coupling a gap in r²SCAN is usually too narrow, so it needn't be nearer the real one than the gap without."], "caution": "The crystal's structure or ground state is in some doubt; see the notes after the results.", "values": {"electron_frohlich_coupling": null, "electron_polaron_binding_meV": null, "electron_polaron_mass_m_e": null, "hole_frohlich_coupling": 3.12, "hole_polaron_binding_meV": 222, "hole_polaron_mass_m_e": null, "mean_longitudinal_polar_phonon_meV": 68}, "structure": {"cell": {"a": 5.59, "b": 7.693, "c": 7.806, "alpha": 102.67, "beta": 90.16, "gamma": 93.49}, "sites": [["Bi", "2i", 0.2138, 0.1666, 0.384], ["Bi", "2i", 0.2675, 0.1188, 0.8786], ["Ta", "2i", 0.2584, 0.6749, 0.3097], ["Ta", "2i", 0.2753, 0.6569, 0.8084], ["O", "2i", 0.0448, 0.8478, 0.8551], ["O", "2i", 0.063, 0.8929, 0.327], ["O", "2i", 0.0576, 0.4556, 0.781], ["O", "2i", 0.2073, 0.6704, 0.5493], ["O", "2i", 0.3408, 0.6837, 0.0531], ["O", "2i", 0.4253, 0.4521, 0.2705], ["O", "2i", 0.4559, 0.1663, 0.6359], ["O", "2i", 0.4896, 0.1059, 0.1785]], "relaxed_in": "r²SCAN", "starting_structure": "a calculated one from the Materials Project"}, "ground_state": {"method": "r²SCAN", "program": "dft", "energy_above_hull_meV_per_atom": 9, "magnetic_order": "none"}, "notes_on_the_results": {"notes": ["ε∞ is 5.57 and ε₀ is 52.5, and 1/ε∞ − 1/ε₀, as a mean over directions, is 0.159. The longitudinal polar modes that screen most lie between 43 and 95 meV.", "Electrons, at the zone-boundary point k = (0, 0.5, 0): the conductivity mass is 1.5, and α uses ⟨√m⟩² = 1.7. Summed over the polar modes, α is 3.07, and with a mean phonon of 68 meV the length √(ħ/2mω) is 5.7 Å. The polaron is bound by 218 meV, and its mass is 4.0. With the band's anisotropy, the coupling adds to the polaron's mass, to first order, as α = 4.34 would in a round band. By direction and band, the masses run from about 0.59 to 19 or more, so one mass stands for them only roughly. So heavy a carrier, with so short a length, may really be a small polaron, which this model doesn't describe. The conductivity mass and the polaron's mass are unsure, since they depend on how the band is interpolated and averaged between the calculated directions. The band is no ellipsoid, and by a rough estimate its warping could change the polaron's mass by over a fifth. None of these numbers for the electrons counts as a value, since in some directions their band turns back short of the energy at which its mass is fitted, so that the fitted masses jump from one direction to the next, and since in r²SCAN another valley at a point near k = (0.24, 0.2, 0.01), or a flat stretch of the band, lies within 0.05 eV of their edge, and the model leaves that out.", "Holes, at the zone-boundary point k = (0, 0.5, 0): the conductivity mass is 1.5, and α uses ⟨√m⟩² = 1.8. Summed over the polar modes, α is 3.12, and with a mean phonon of 68 meV the length √(ħ/2mω) is 5.6 Å. The polaron is bound by 222 meV, and its mass is 3.9. With the band's anisotropy, the coupling adds to the polaron's mass, to first order, as α = 4.22 would in a round band. By direction and band, the masses run from about 0.64 to 11 or more, so one mass stands for them only roughly. So heavy a carrier, with so short a length, may really be a small polaron, which this model doesn't describe. The band is no ellipsoid, and by a rough estimate its warping could change the polaron's mass by over a fifth. So the polaron's mass counts as no value.", "Each band within 0.12 eV of an edge is calculated out to 0.4 Å⁻¹ from it, and interpolated smoothly between the calculated directions. The conductivity mass is from the carriers' mean squared speed in those bands, by Boltzmann's weights. Their kT is set to two fifths of the phonons' energy, so that a parabolic band's current would be carried at that energy.", "For the coupling and the range of masses, a band is taken as a parabola in each direction, which understates α and the polaron's mass where it flattens further out. Where it doesn't reach the phonons' energy, the parabola is fitted where it comes nearest to that, and is rough. In the coupling, a split-off band counts by its Boltzmann factor at 300 K, or is left out if it's over 0.04 eV away and flat in some direction. A polaron's mass is the conductivity mass times the factor that Feynman's whole solution gives for the ellipsoid that best fits its band.", "The remaining notes are on the crystal's structure and ground state.", "The crystal lies 9 meV per atom above another structure of this formula, a measured one (COD 1532721) in space group Pnna.", "Without spin–orbit coupling, a wide gap in r²SCAN of an oxide of Bi is typically within about 10% of the measured edge of absorption."]}, "run_times": {"this_property": ["r²SCAN DFPT Γ-point phonons, permittivity and Born charges with their ground state (24 atoms, 36 k-points, 288-point k-mesh for the field's response in a reduced basis): 15 min on 16 vCPUs (AMD EPYC).", "r²SCAN single point with band energies, 4 runs (24 atoms, 36 k-points): from 7 s (bands at 37 k-points) to 33 s (bands at 189 k-points) on 16 vCPUs, summing to 63 s.", "Together these used 4.2 vCPU-hours."]}}